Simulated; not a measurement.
{"material": "amorphous SiO₂/largely crystalline HfO₂ with an oxide layer of 75% Pb and 25% Sr", "family": "dipole layers between amorphous silica and largely crystalline hafnia", "design": {"dopant": "Pb", "codopant": "Sr", "share": 25}, "added_cations_1e14_per_cm2": {"Pb": 5.44, "Sr": 1.81}, "method": "Learned potentials made this structure. NEP89 quenched the two films, and PET-MAD relaxed them, and then, with every mass set to 25 u, melted the middle of the stack at 5000 K, held it at 3200 K for 4.5 ps, cooled it to 1400 K in 9 ps and then to 100 K, and relaxed it. r²SCAN at 500 eV (PAW, Γ point, dipole correction) then relaxed it for up to 12 steps, towards 0.12 eV/Å. Atoms tagged 0 stayed where the potentials put them, and those tagged 2 moved as one body. The undoped stacks' and crystalline oxides' values were calculated beforehand in the DFT code, with the same PAW files. A threshold shift is the vacuum step of a blank, which is the same stack with a layer of HfO₂, less this stack's.", "check_against_measurements": "This method missed its check: for six elements, differences between mean shifts were 0.32 V off, where 0.25 was allowed and predicting no change gives 0.44. That supports a large change's direction, and not its size. The other quantities are unchecked. No measured shift was compared for Pb. Measured with Sr alone, in other stacks: the most negative of five caps of unknown dose (Kirsch et al., Applied Physics Letters, 2008), whose shifts were 0.25 to 0.6 V in size (Sivasubramani et al., VLSI Symposium 2007).", "limits": "There is no silicon channel, gate metal or fixed charge, and the layer was put at the interface by hand. The potentials have no explicit long-range electrostatics. PET-MAD's energies favour large dipoles more than r²SCAN's do, so it probably exaggerates differences between layers. The slab's free faces can set its gap. The melt's height is fixed by an assumed volume for each oxide, which the added thickness mostly repeats.", "note": "This is one small glass. Its step scatters from glass to glass by 0.6 to 1.2 V, depending on the layer, so only the mean of many is a prediction. A state's shares are as the DFT code divides it among the atoms, and another division would give other shares.", "zero_of_the_shifts": "The blank only adds HfO₂ to HfO₂, which should shift nothing, yet its vacuum step lies 0.26 ± 0.05 V from that of the stack with no layer, for an unknown cause. So the zero of these shifts is unsure by about that much, and those from the blank were mostly more negative than the measured ones.", "threshold_shift_of_all_cells_V": {"mean": -1.01, "standard_error": 0.082, "cells": 128, "mean_from_the_stack_with_no_layer": -0.745}, "r2SCAN": {"vacuum_step_hafnia_less_silica_eV": 0.584, "slab_gap_eV": 2.235, "highest_filled_state_shares": {"O": 0.7, "Si": 0.0, "Hf": 0.03, "Pb": 0.26, "Sr": 0.01}, "lowest_empty_state_shares": {"O": 0.33, "Si": 0.02, "Hf": 0.01, "Pb": 0.63, "Sr": 0.02}, "threshold_shift_V": -2.143, "largest_force_left_eV_per_angstrom": 0.39, "dopants": {"Pb": {"effective_coordination_number": 2.62, "oxygen_bond_angstrom": 2.218, "share_of_its_oxygens_on_Si": 0.25, "share_of_its_oxygens_on_Hf": 0.67}, "Sr": {"effective_coordination_number": 5.42, "oxygen_bond_angstrom": 2.563, "share_of_its_oxygens_on_Si": 0.17, "share_of_its_oxygens_on_Hf": 0.75}}, "Si_O_Si_bridges": 46, "oxygens_on_one_Si": 4, "O_O_bonds": 0}, "structure_from_the_learned_potentials": {"cell_angstrom": [10.5, 10.5, 30.0], "elements": "O O Si O O O O Si Si O O Si O O O Si O O Si Si Si O O Si O O O Si O O Si Si O O O O O Si Si O O O Si Si O O Si O O Si O O O O O O O O O Si O Si Si O O O O Si Si O O Si O Hf O Hf O Hf Hf O O Hf Hf O O O O Hf O O O O O O O Hf O Hf O Hf O Hf O O Hf O O Hf O O O Hf O Hf O O O O O Hf O O O Hf O O O O Hf Hf O Hf Hf Hf O O O Hf O O O O O Hf O Pb O Sr O Sr Pb O Pb Pb O Pb O O O Pb", "tags": "0111010001010011100100100000110011000100101011101110101000011010111101111122111211212222112221121111121221112222222211111211121212211212222112221111111111111111", "positions_angstrom": [[2.293, 9.936, 7.416], [7.608, 0.608, 10.481], [4.421, 7.854, 11.787], [3.301, 4.834, 11.117], [10.026, 10.475, 7.621], [9.661, 6.372, 12.36], [7.614, 9.796, 6.312], [3.198, 8.731, 6.822], [0.568, 2.601, 8.889], [3.768, 1.728, 12.73], [9.346, 1.275, 5.524], [3.654, 1.192, 11.204], [1.461, 1.271, 8.897], [9.196, 4.045, 5.656], [5.741, 3.358, 12.916], [6.365, 6.189, 10.011], [7.733, 7.92, 13.176], [6.15, 9.936, 8.468], [1.002, 10.329, 8.316], [6.837, 4.061, 11.973], [3.392, 6.002, 7.698], [3.493, 7.612, 7.975], [7.399, 5.306, 12.855], [0.441, 7.893, 6.022], [5.853, 1.203, 6.506], [0.282, 7.858, 7.663], [1.754, 5.787, 7.764], [6.083, 5.442, 6.964], [7.754, 6.763, 10.656], [4.95, 0.375, 10.669], [0.398, 6.431, 8.474], [9.341, 2.633, 6.445], [6.196, 4.674, 10.612], [3.539, 2.442, 10.192], [2.081, 8.043, 5.75], [0.166, 2.857, 7.347], [4.703, 9.292, 6.34], [3.049, 3.939, 9.827], [6.062, 10.117, 6.852], [10.09, 9.16, 5.44], [1.548, 5.952, 12.593], [6.029, 2.026, 8.967], [3.062, 5.415, 12.577], [9.2, 10.286, 6.216], [0.964, 9.391, 9.632], [1.456, 3.793, 9.514], [1.79, 9.258, 10.996], [9.614, 5.577, 7.878], [9.554, 0.923, 12.177], [4.372, 2.922, 13.652], [9.752, 2.308, 9.836], [6.267, 6.156, 8.406], [4.05, 6.652, 12.854], [4.55, 5.86, 6.497], [2.31, 0.258, 11.419], [10.116, 6.56, 5.51], [7.469, 5.895, 6.19], [5.995, 3.833, 6.967], [8.076, 2.392, 7.425], [6.2, 0.574, 9.642], [5.078, 9.021, 12.624], [9.087, 5.544, 6.301], [8.785, 1.701, 11.008], [3.85, 4.76, 8.668], [3.09, 8.323, 10.967], [1.125, 0.366, 15.105], [5.249, 7.186, 10.576], [0.523, 6.838, 11.701], [6.465, 2.39, 7.45], [7.968, 2.981, 11.61], [0.526, 6.548, 10.081], [8.091, 6.674, 12.266], [6.38, 4.629, 20.857], [8.206, 0.7, 20.396], [4.662, 0.515, 22.55], [8.154, 1.777, 24.129], [9.882, 9.886, 20.879], [1.178, 6.135, 20.432], [2.916, 3.359, 19.261], [6.4, 2.928, 24.558], [2.787, 9.069, 17.031], [6.365, 8.626, 19.326], [9.9, 4.362, 23.027], [1.014, 9.957, 18.862], [4.661, 5.765, 22.545], [9.907, 0.486, 24.503], [1.15, 0.52, 22.546], [4.656, 7.024, 24.126], [1.182, 2.202, 18.875], [4.708, 7.455, 18.836], [9.909, 8.178, 24.556], [8.157, 8.493, 22.743], [4.659, 8.492, 22.738], [6.415, 9.883, 20.918], [8.188, 4.674, 19.018], [4.655, 1.777, 24.129], [4.611, 2.195, 18.811], [4.64, 6.076, 20.42], [4.763, 9.98, 18.873], [6.393, 3.4, 19.179], [2.94, 7.169, 20.655], [1.151, 1.777, 24.128], [9.944, 4.642, 20.889], [1.151, 3.244, 22.736], [1.153, 7.028, 24.123], [2.899, 9.876, 20.769], [1.14, 4.744, 18.922], [9.938, 3.398, 19.235], [6.41, 0.486, 24.501], [4.654, 3.239, 22.734], [2.903, 5.735, 24.488], [9.907, 9.614, 23.03], [8.15, 5.77, 22.546], [2.902, 4.358, 23.024], [8.151, 3.243, 22.738], [1.145, 5.768, 22.543], [2.914, 1.883, 20.678], [2.904, 4.646, 20.862], [6.373, 7.194, 20.789], [9.929, 8.586, 18.912], [1.27, 7.413, 18.824], [2.904, 8.175, 24.554], [6.457, 1.877, 20.55], [4.658, 0.786, 20.401], [9.856, 7.167, 20.443], [6.404, 5.735, 24.502], [8.114, 9.834, 18.897], [6.404, 8.177, 24.56], [2.932, 8.64, 19.009], [6.41, 9.61, 23.032], [8.162, 0.519, 22.548], [1.122, 0.734, 20.406], [8.117, 6.064, 20.456], [6.402, 4.362, 23.029], [6.65, 3.719, 17.063], [9.902, 2.929, 24.556], [2.904, 0.486, 24.497], [8.156, 7.025, 24.13], [2.903, 2.926, 24.554], [4.677, 4.702, 18.883], [9.874, 1.912, 20.634], [1.156, 8.494, 22.732], [9.9, 5.736, 24.498], [2.907, 9.61, 23.029], [4.539, 2.46, 15.158], [1.21, 4.998, 16.699], [0.775, 8.438, 11.98], [2.97, 0.994, 16.712], [7.865, 7.306, 18.753], [8.335, 5.981, 16.88], [8.233, 2.251, 16.497], [3.323, 4.217, 13.649], [6.964, 9.904, 13.114], [1.136, 8.611, 15.615], [8.225, 2.133, 18.716], [4.689, 4.545, 16.357], [9.853, 8.007, 16.998], [2.806, 3.537, 17.118], [9.808, 3.826, 17.017], [0.804, 1.621, 13.422]]}, "structure_after_r2SCAN": {"cell_angstrom": [10.5, 10.5, 30.0], "elements": "O O Si O O O O Si Si O O Si O O O Si O O Si Si Si O O Si O O O Si O O Si Si O O O O O Si Si O O O Si Si O O Si O O Si O O O O O O O O O Si O Si Si O O O O Si Si O O Si O Hf O Hf O Hf Hf O O Hf Hf O O O O Hf O O O O O O O Hf O Hf O Hf O Hf O O Hf O O Hf O O O Hf O Hf O O O O O Hf O O O Hf O O O O Hf Hf O Hf Hf Hf O O O Hf O O O O O Hf O Pb O Sr O Sr Pb O Pb Pb O Pb O O O Pb", "tags": "0111010001010011100100100000110011000100101011101110101000011010111101111122111211212222112221121111121221112222222211111211121212211212222112221111111111111111", "positions_angstrom": [[2.293, 9.936, 7.416], [7.581, 0.554, 10.432], [4.485, 7.962, 11.75], [3.172, 5.069, 11.004], [10.026, 10.475, 7.621], [9.656, 6.402, 12.353], [7.614, 9.796, 6.312], [3.198, 8.731, 6.822], [0.568, 2.601, 8.889], [3.708, 1.762, 12.8], [9.346, 1.275, 5.524], [3.615, 1.265, 11.269], [1.461, 1.271, 8.897], [9.196, 4.045, 5.656], [5.712, 3.304, 12.846], [6.314, 6.256, 10.024], [7.697, 7.718, 13.471], [6.15, 9.936, 8.468], [1.002, 10.329, 8.316], [6.787, 4.032, 11.92], [3.392, 6.002, 7.698], [3.493, 7.612, 7.975], [7.457, 5.175, 12.855], [0.441, 7.893, 6.022], [5.853, 1.203, 6.506], [0.282, 7.858, 7.663], [1.754, 5.787, 7.764], [6.083, 5.442, 6.964], [7.653, 6.837, 10.789], [4.878, 0.438, 10.657], [0.398, 6.431, 8.474], [9.341, 2.633, 6.445], [6.104, 4.756, 10.634], [3.528, 2.564, 10.305], [2.081, 8.043, 5.75], [0.166, 2.857, 7.347], [4.703, 9.292, 6.34], [3.011, 4.01, 9.843], [6.062, 10.117, 6.852], [10.09, 9.16, 5.44], [1.575, 6.138, 12.624], [6.029, 2.026, 8.967], [3.068, 5.553, 12.513], [9.2, 10.286, 6.216], [0.987, 9.396, 9.621], [1.428, 3.809, 9.504], [1.76, 9.356, 11.026], [9.614, 5.577, 7.878], [9.483, 0.972, 12.13], [4.341, 3.002, 13.668], [9.732, 2.283, 9.784], [6.267, 6.156, 8.406], [4.139, 6.725, 12.784], [4.55, 5.86, 6.497], [2.243, 0.368, 11.399], [10.116, 6.56, 5.51], [7.469, 5.895, 6.19], [5.995, 3.833, 6.967], [8.076, 2.392, 7.425], [6.149, 0.569, 9.653], [5.309, 9.067, 12.541], [9.087, 5.544, 6.301], [8.716, 1.677, 10.919], [3.85, 4.76, 8.668], [3.086, 8.46, 11.076], [0.728, 1.264, 14.836], [5.169, 7.294, 10.436], [0.502, 6.923, 11.695], [6.465, 2.39, 7.45], [7.882, 2.975, 11.432], [0.505, 6.57, 10.079], [8.067, 6.605, 12.378], [5.516, 5.69, 20.365], [7.347, 1.754, 19.922], [3.817, 1.575, 22.072], [7.309, 2.836, 23.65], [9.046, 10.935, 20.372], [0.304, 7.136, 19.939], [2.058, 4.374, 18.78], [5.555, 3.988, 24.079], [2.061, 9.89, 16.626], [5.522, 9.663, 18.863], [9.055, 5.422, 22.548], [0.234, 10.989, 18.392], [3.816, 6.824, 22.066], [9.062, 1.546, 24.025], [0.306, 1.58, 22.067], [3.811, 8.084, 23.648], [0.334, 3.246, 18.426], [3.875, 8.49, 18.396], [9.065, 9.237, 24.077], [7.312, 9.552, 22.264], [3.814, 9.551, 22.259], [5.56, 10.938, 20.434], [7.368, 5.718, 18.556], [3.81, 2.836, 23.65], [3.805, 3.253, 18.388], [3.796, 7.116, 19.954], [3.889, 11.039, 18.4], [5.578, 4.436, 18.733], [2.076, 8.187, 20.183], [0.307, 2.837, 23.649], [9.139, 5.69, 20.391], [0.306, 4.304, 22.258], [0.308, 8.087, 23.644], [2.063, 10.92, 20.331], [0.319, 5.773, 18.372], [9.089, 4.425, 18.741], [5.566, 1.546, 24.022], [3.809, 4.298, 22.256], [2.058, 6.795, 24.01], [9.062, 10.674, 22.551], [7.305, 6.83, 22.067], [2.058, 5.417, 22.545], [7.306, 4.303, 22.26], [0.301, 6.828, 22.064], [2.072, 2.923, 20.201], [2.062, 5.678, 20.366], [5.537, 8.252, 20.327], [9.095, 9.664, 18.47], [0.375, 8.449, 18.368], [2.059, 9.234, 24.076], [5.624, 2.941, 20.121], [3.827, 1.836, 19.957], [8.992, 8.221, 19.977], [5.56, 6.795, 24.024], [7.256, 10.888, 18.421], [5.559, 9.236, 24.081], [2.068, 9.632, 18.615], [5.565, 10.67, 22.553], [7.317, 1.579, 22.069], [0.28, 1.781, 19.935], [7.272, 7.124, 19.979], [5.558, 5.421, 22.55], [5.829, 4.855, 16.617], [9.057, 3.988, 24.077], [2.059, 1.545, 24.018], [7.311, 8.084, 23.652], [2.058, 3.986, 24.076], [3.822, 5.765, 18.369], [9.013, 2.956, 20.144], [0.311, 9.554, 22.254], [9.056, 6.796, 24.02], [2.062, 10.67, 22.551], [4.48, 2.694, 15.183], [0.381, 5.797, 16.107], [0.692, 8.529, 11.939], [2.583, 1.81, 16.47], [7.012, 8.347, 18.258], [7.587, 7.0, 16.391], [7.267, 3.256, 16.002], [3.319, 4.305, 13.497], [7.181, 9.841, 13.294], [0.424, 9.519, 15.274], [7.331, 3.181, 18.245], [3.871, 5.718, 16.065], [8.986, 9.191, 16.506], [2.064, 4.429, 16.594], [8.963, 4.767, 16.558], [0.551, 2.273, 13.076]]}, "run_times": ["melt and quench of 2 cells with the learned potential PET-MAD, 64 runs (160 atoms): 2,044 to 4,398 s each on 4 vCPUs (AMD EPYC, Intel Xeon).", "r²SCAN relaxation, 128 runs (160 atoms): 132 to 1,260 s each on 16 vCPUs (AMD EPYC, Intel Xeon).", "HSE06 single point, 4 runs (160 atoms): 402 to 963 s each on 16 vCPUs (AMD EPYC, Intel Xeon)."]}